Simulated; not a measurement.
{"formula": "Rb2KBiF6", "space_group": "Fm-3m", "property": "spin–orbit splittings at the band edges", "method": {"name": "r²SCAN with spin–orbit coupling", "program": "dft", "known_error": "In our tests on 11 semiconductors with no atom heavier than tellurium, r²SCAN's split-off energies were typically 5% under the measured ones (in Carrier and Wei, arXiv:cond-mat/0403409), while its gaps are usually too narrow, and its spin splittings have had only one test against measurement (Sakano et al., arXiv:1205.3005)."}, "notes": ["The bands, and so the gap, were made self-consistent with spin–orbit coupling, with no atom moved.", "The crystal has an inversion, which with time reversal keeps every level twofold, so no band's spins are split.", "The remaining notes are on the crystal's structure and ground state.", "A real form can lie above another if it is made at high pressure or temperature. DFT can also misrank two forms, as r²SCAN puts rutile above anatase, and hcp Co above bcc.", "Without spin–orbit coupling, the gap in r²SCAN of a compound of Pb, Bi or Po can be far wider than the real one, as it is in PbTe and Bi₂Te₃.", "With spin–orbit coupling a gap in r²SCAN is usually too narrow, so it needn't be nearer the real one than the gap without."], "values": {"r²SCAN_gap_without_the_coupling_eV": 5.28, "r²SCAN_gap_with_the_coupling_eV": 4.53, "valence_top_at": "L", "conduction_bottom_at": "L", "valence_spin_splitting_meV": 0, "valence_spin_splitting_coefficient_α_eV_Å": 0, "conduction_spin_splitting_meV": 0, "conduction_spin_splitting_coefficient_α_eV_Å": 0}, "structure": {"cell": {"a": 9.486}, "sites": [["Rb", "8c", 0.25, 0.25, 0.25], ["K", "4a", 0, 0, 0], ["Bi", "4b", 0.5, 0.5, 0.5], ["F", "24e", 0.2633, 0, 0]], "relaxed_in": "r²SCAN", "starting_structure": "a measured one from the Crystallography Open Database"}, "ground_state": {"method": "r²SCAN", "program": "dft", "energy_above_hull_meV_per_atom": 50, "magnetic_order": "none"}, "notes_on_the_results": {"notes": ["Without the coupling, neither edge is a threefold level that lies clear of the other bands, so no split-off energy is given.", "The remaining notes are on the crystal's structure and ground state.", "Another structure of this formula, one from Alexandria in space group P2_1/c, lies 43 meV per atom below the crystal."]}, "run_times": {"this_property": ["r²SCAN+SOC single point with band energies (10 atoms, 4×4×4 k-mesh, with a search for the band edges over many further k-points): 5 s on 16 vCPUs (AMD EPYC)."]}}